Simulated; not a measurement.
{"formula": "Tl2Co(H2P2O7)2·2H2O", "space_group": "P-1", "property": "orbital make-up of the electronic states", "method": {"name": "r²SCAN+U (U = 2.3 eV on Co), with Löwdin's projections of the states", "program": "our DFT code", "known_error": "In our tests on eleven compounds of Cr to Ni, VASP's U, which acts on other orbitals than our DFT code's, gave the d states 1 to 9 points more of the valence edge, in one made the lowest empty state another band's, and moved the d states' centre up by up to 0.4 eV and the anion's p down by up to 0.6 in the five where those were compared, while another choice of orbitals often changes a share by 10 to 60% of itself."}, "notes": ["Our DFT code projects the states on free atoms' orbitals, made orthogonal by Löwdin's method, and our own script averages over energy, so counts and shares are approximate.", "A shell's centre is the mean energy of the middle 80% of its filled states, over all its element's atoms, and its marks are the means around their 10% and 90% points. Its count includes its share of the bonds, so a formally empty shell has one too.", "What a shell has below the lowest energy that is counted, as in the 2s bands of N, O and F, is left out, so its count can be short.", "Energies are from the valence-band top, and states are counted down to −12 eV, or −17 for Tl 6s. A shell may have gaps between its marks, so its centre is a mean and needn't be a level. Weight in a distant band can pull a mark far out, and the centre too.", "The U lowers the filled states of the shell that it acts on and raises the empty ones, so these figures depend on its size.", "The shares of the highest filled and the lowest empty state are means over any states that are degenerate with them. Those within 0.3 eV can differ, since a flatter band nearby can outweigh that state.", "The rest of the states lies in shells that aren't named, such as most elements' outer s, or in no orbital, as between the atoms. Most metals' empty p shells aren't projected on, so their neighbours' counts and shares take in part of that weight.", "These states are calculated without spin–orbit coupling, which would split Tl 6p.", "The remaining notes are on the crystal's structure and ground state.", "In our tests on oxides, the gap in r²SCAN with a U missed measured ones by 0.5 eV on average, and was about as often too wide as too narrow.", "r²SCAN+U can choose the wrong magnetic order, or give one to a crystal that really has none."], "caution": "The crystal's structure or ground state is in some doubt; see the notes after the results.", "values": {"filled_shells": {"Tl 6s": {"electrons_per_atom": 2.0, "centre_eV": -2.72, "lower_mark_eV": -5.2, "upper_mark_eV": -1.1}, "Tl 6p": {"electrons_per_atom": 0.4, "centre_eV": -3.74, "lower_mark_eV": -6.6, "upper_mark_eV": -1.8}, "Co 3d": {"electrons_per_atom": 7.2, "centre_eV": -2.0, "lower_mark_eV": -5.1, "upper_mark_eV": -0.1}, "H 1s": {"electrons_per_atom": 0.4, "centre_eV": -7.95, "lower_mark_eV": -9.9, "upper_mark_eV": -5.0}, "P 3p": {"electrons_per_atom": 1.1, "centre_eV": -6.27, "lower_mark_eV": -9.8, "upper_mark_eV": -3.2}, "O 2p": {"electrons_per_atom": 5.0, "centre_eV": -3.95, "lower_mark_eV": -8.1, "upper_mark_eV": -1.5}}, "shares_within_0.3_eV_of_the_valence_band_top_percent": {"Co 3d": 81, "O 2p": 16, "Tl 6s": 1, "the rest": 1}, "shares_within_0.3_eV_of_the_conduction_band_bottom_percent": {"Co 3d": 95, "O 2p": 2, "Tl 6p": 1, "the rest": 1}, "shares_of_the_highest_filled_state_percent": {"Co 3d": 77, "O 2p": 18, "Tl 6s": 2, "the rest": 1}, "shares_of_the_lowest_empty_state_percent": {"Co 3d": 94, "Tl 6p": 3, "O 2p": 2, "the rest": 1}, "other_spins_edge_below_the_valence_band_top_eV": 0.57, "other_spins_edge_above_the_conduction_band_bottom_eV": 0.64, "top_and_bottom_have_opposite_spins": false}, "structure": {"cell": {"a": 6.944, "b": 7.432, "c": 7.662, "alpha": 80.66, "beta": 72.16, "gamma": 84.79}, "sites": [["Tl", "2i", 0.3929, 0.7733, 0.1981], ["Co", "1a", 0, 0, 0], ["H", "2i", 0.1226, 0.1844, 0.6484], ["H", "2i", 0.1103, 0.3205, 0.7906], ["H", "2i", 0.2359, 0.4568, 0.0374], ["H", "2i", 0.4381, 0.234, 0.4196], ["P", "2i", 0.1634, 0.228, 0.2615], ["P", "2i", 0.2511, 0.6929, 0.7448], ["O", "2i", 0.0516, 0.2113, 0.7742], ["O", "2i", 0.0753, 0.738, 0.6444], ["O", "2i", 0.194, 0.1054, 0.1158], ["O", "2i", 0.2475, 0.1573, 0.4193], ["O", "2i", 0.2505, 0.4192, 0.1682], ["O", "2i", 0.226, 0.4991, 0.8429], ["O", "2i", 0.2451, 0.8347, 0.866], ["O", "2i", 0.4395, 0.7063, 0.5701]], "relaxed_in": "r²SCAN+U (U = 2.3 eV on Co)", "starting_structure": "a calculated one from the Materials Project"}, "ground_state": {"method": "r²SCAN+U", "program": "our DFT code", "energy_above_hull_meV_per_atom": 0, "magnetic_order": "ferromagnetic", "kind_of_order_is_decided_in_this_method": false}, "notes_on_the_results": {"notes": ["The remaining notes are on the crystal's structure and ground state.", "The magnetic order is undecided, since the lowest states are too close to rank with confidence.", "The electrons with a U may settle in several states, and this is the lowest that a search found in this cell."]}, "run_times": {"this_property": ["Our DFT code, r²SCAN+U single point with density of states (31 atoms, 4×4×4 k-mesh, 576-point k-mesh for the density of states, spin-polarised): 7.5 min on 16 vCPUs (AMD EPYC)."]}}